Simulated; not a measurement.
{"formula": "CdGeN2", "space_group": "Pna2_1", "property": "point defect", "of": {"defect": "In on Cd's site"}, "method": {"name": "r²SCAN supercell at one k-point, searched from several starting structures in PBEsol, corrected for its size, and set against HSE06's band edges", "program": "VASP 6.6.1, with our DFT code for the band edges and the permittivity, and pydefect 0.10.1 for the correction", "known_error": "Twenty donors' levels were 0.15 eV from measured ones on average, but the seven deeper than 0.1 eV were 0.4 off and the worst 1.4; formation energies were 0.5 eV off for Schottky and Frenkel pairs, nearly all in halides, and a like calculation of neutral oxygen vacancies was 0.8 eV off."}, "notes": ["Charges from +1 to −1 were calculated, in a supercell of 64 atoms whose images lie 10.4 Å apart. There, at one mean-value k-point, away from Γ, VASP relaxed ten defect structures with PBEsol, and then, with r²SCAN, the best at each charge that the defect held. A relaxation stops, often at its first step in the second functional, once it is predicted to gain under 4 meV more in the first or 8 meV in the second, and that gain is counted. One that runs out of steps may have up to 50 meV left. The size correction (after Kumagai and Oba) uses a static permittivity of 10.8 to 11.9 by axis.", "Only the nearest neighbours are listed, so longer bonds may be left out.", "The remaining notes are on the crystal's structure and ground state.", "The gap in r²SCAN is typically 20 to 30% too narrow, by our tests."], "caution": "Some of these results are doubtful; see the notes after them.", "structure": {"cell": {"a": 5.613, "b": 6.891, "c": 5.425}, "sites": [["Cd", "4a", 0.0789, 0.1236, 0], ["Ge", "4a", 0.0662, 0.6254, 0.0033], ["N", "4a", 0.0475, 0.5928, 0.3435], ["N", "4a", 0.1143, 0.1576, 0.4151]], "relaxed_in": "r²SCAN", "starting_structure": "a calculated one from the Materials Project"}, "values": {"host_band_gap_eV": 2.27, "stable_charges": [1, 0], "transition_levels": [{"charges": "+1/0", "above_valence_band_eV": 2.25, "below_conduction_band_eV": 0.02, "kind": "shallow donor"}], "formation_energy_with_fermi_level_at_valence_band_top_eV": {"+1": -2.29, "0": -0.05}, "formation_energy_with_fermi_level_in_mid_gap_eV": -1.16, "growth_for_these_energies": {"chemical_potentials_from_elements_at_0_K_eV": {"In": -0.14, "Cd": 0.0}, "in_equilibrium_with": ["elemental Cd", "solid Ge₃N₄ from the Materials Project", "solid InN from the Materials Project"]}}, "ground_state": {"method": "r²SCAN", "program": "our DFT code", "energy_above_hull_meV_per_atom": 0, "magnetic_order": "none"}, "notes_on_the_results": {"notes": ["Aligned by the mean electrostatic potential, HSE06's valence-band top lies 0.56 eV below r²SCAN's, and its conduction-band bottom 0.22 eV above r²SCAN's, whose gap is 1.48 eV with the supercell's settings. Unless it is said below, a deep level stays put while those edges move, so its depth changes by that edge's shift.", "The level (+1/0) is shallow: no deeper state of its electron was found by a search that began in PBEsol, and a hydrogen-like model with a calculated band mass of 0.17 free-electron masses binds it by roughly 0.018 eV.", "At a charge of +1, it has 4 N at 2.15 to 2.19 Å, where Cd had 4 N at 2.25 to 2.27 Å.", "By these energies the crystal can't form from N₂ at 1000 K and 1 bar (−1.03 eV for N), so the growth that needs the least of that gas is taken, whether or not it is the best.", "At a charge of −1 the extra electrons spread widely from each of the search's usual starting structures that settled in PBEsol, whose conduction band lies too low. So four distorted starting structures were relaxed again at a k-point where that band lies 0.87 eV higher. None gave a settled structure with those electrons localised in the gap. A DX centre isn't ruled out.", "When neutral it costs about nothing, so it mixes freely with the host."]}, "run_times": {"this_property": ["Our DFT code, r²SCAN single point (16 atoms, 48 k-points): 8 s on 4 vCPUs (Intel Xeon 6975P-C).", "Our DFT code, HSE06 single point with band energies (16 atoms, 90 k-points, bands at 1 k-point): 1.9 min on 16 vCPUs (AMD EPYC).", "Our DFT code, r²SCAN single point with band energies (16 atoms, 108 k-points, bands at 4 k-points): 14 s on 4 vCPUs (AMD EPYC 9R45).", "Our DFT code, r²SCAN DFPT Γ-point phonons, permittivity and Born charges with their ground state (16 atoms, 120 k-points, further k-points of its own for the field's response): 9 s on one H100 GPU.", "pydefect, finite-size charge corrections, 9 runs: 2 to 4 s each on 4 vCPUs (AMD EPYC), summing to 29 s.", "Its runs, timed or not, include those on the perfect crystal, and any on an element, but not those behind its hull of competing phases."]}}